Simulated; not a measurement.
{"formula": "Zn4MnOS4", "space_group": "Cm", "property": "Bader charges", "method": {"name": "r²SCAN, with Bader's analysis of the density", "program": "our DFT code", "known_error": "In our tests on over 100 crystals, our DFT code's and VASP's mean charges of an element differed by 0.01 e in the median, and by about 0.3 e at most, in perchlorates, where our DFT code's match a calculation with all the electrons."}, "notes": ["Sites are numbered by element in the order of the structure's list, and are given only where an element's atoms differ by 0.05 e or more.", "A Bader charge is not an oxidation state: in a salt it's usually smaller, and in an alloy it also counts how the atoms share the space.", "Our own script averages the atoms' charges, and gives any maximum of the density on a bond between two like atoms of a non-metal or metalloid to those atoms.", "The remaining notes are on the crystal's structure and ground state.", "r²SCAN can choose the wrong magnetic order, or give one to a crystal that really has none."], "caution": "The crystal's structure or ground state is in some doubt; see the notes after the results.", "values": {"mean_charges_e": {"Zn": 1.04, "Mn": 1.21, "O": -1.26, "S": -1.03}, "charges_of_unlike_sites_e": {"Zn1": 0.96, "Zn2": 1.04, "Zn3": 1.04, "Zn4": 1.13, "S1": -1.09, "S2": -1.03, "S3": -1.04, "S4": -0.96}, "mean_basin_volumes_Å3": {"Zn": 12.5, "Mn": 13.5, "O": 14.4, "S": 25.6}}, "structure": {"cell": {"a": 12.325, "b": 3.707, "c": 9.156, "beta": 120.44}, "sites": [["Zn", "2a", 0, 0, 0], ["Zn", "2a", 0.1848, 0, 0.752], ["Zn", "2a", 0.372, 0, 0.5915], ["Zn", "2a", 0.6198, 0, 0.4305], ["Mn", "2a", 0.805, 0, 0.1882], ["O", "2a", 0.1954, 0, 0.5416], ["S", "2a", 0.4103, 0, 0.3638], ["S", "2a", 0.6026, 0, 0.1642], ["S", "2a", 0.7879, 0, 0.9163], ["S", "2a", 0.989, 0, 0.7397]], "relaxed_in": "r²SCAN", "starting_structure": "a calculated one, made by putting other elements into a structure from the Materials Project or the Crystallography Open Database and relaxing it with the learned potential PET-OMat"}, "ground_state": {"method": "r²SCAN", "program": "our DFT code", "energy_above_hull_meV_per_atom": 91, "magnetic_order": "antiferromagnetic"}, "notes_on_the_results": {"notes": ["The remaining notes are on the crystal's structure and ground state.", "Without a U, the gap in r²SCAN of a compound with moments on an open d shell can be several times too narrow."]}, "run_times": {"this_property": ["Our DFT code, r²SCAN single point with Bader charges (20 atoms, 120 k-points, spin-polarised): 79 s on 16 vCPUs (AMD EPYC)."]}}